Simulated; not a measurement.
{"formula": "LiHfAl6", "space_group": "P4/mmm", "property": "relaxed structure and formation energy", "method": {"name": "r²SCAN", "program": "dft", "known_error": "On alloys and other crystals with few anions or none in our tests, it missed measured formation enthalpies by 0.05 eV per atom and volumes by 1.5% on average. Its competing phases and elements may have used any of our builds. Put on one zero, their energies agreed within 0.13 meV per atom in nine of ten, but about one magnetic run in fifty ended in another state."}, "notes": ["A learned potential took the relaxation's first steps, and DFT finished it. No distortion of lower symmetry was looked for, except any that an order of spins or orbitals brings, so the crystal may be unstable against one.", "The values with spin–orbit coupling rest on a further run, with no atom moved. All the others leave it out.", "The hull is built from a list of measured and predicted phases of these elements, in the same method. Most of those were relaxed by a learned potential and then loosely by DFT, which in a few left the potential's cell as it was.", "In our tests the cohesive energies of 22 transition metals missed by 0.4 eV per atom on average, and a compound carries its elements' errors in proportion.", "The states at the Fermi level are averaged over about 0.1 eV.", "A label such as Al1 counts that element's sites, in the structure's order.", "The formation energy is relative to bcc Li, hcp Hf and fcc Al.", "Our list of phases has no other structure of this formula, so none was compared."], "values": {"formation_energy_eV_per_atom": -0.254, "energy_above_hull_meV_per_atom": 13, "cohesive_energy_eV_per_atom": 3.94, "band_gap_eV": 0.0, "states_at_fermi_level_per_eV_per_atom": 0.33, "unenhanced_sommerfeld_coefficient_mJ_per_K2_per_mol_of_atoms": 0.78, "density_g_per_cm3": 4.4, "volume_Å3_per_atom": 16.37, "magnetic_order": "none", "formation_energy_with_spin_orbit_eV_per_atom": -0.254, "band_gap_with_spin_orbit_eV": 0.0, "states_at_fermi_level_with_spin_orbit_per_eV_per_atom": 0.33, "dimensions_of_bonding": 3, "is_polar": false, "nearest_neighbours_Å": {"Al–Al": 2.81, "Li–Al": 2.81, "Hf–Al": 2.84}, "neighbours": {"Li": "12 Al (8 at 2.81 and 4 at 2.84 Å) [cuboctahedron]", "Hf": "12 Al (4 at 2.84 and 8 at 2.90 Å) [cuboctahedron]", "Al1": "8 Al at 2.81 Å and 4 Li at 2.84 Å [cuboctahedron]", "Al2": "4 Hf at 2.84 Å and 8 Al at 2.90 Å [cuboctahedron]", "Al3": "2 Li at 2.81 Å, 8 Al (2 at 2.81, 4 at 2.84 and 2 at 2.90 Å) and 2 Hf at 2.90 Å [cuboctahedron]"}, "lowest_mixture_of_other_formulas": [{"formula": "HfAl3", "space_group": "I4/mmm", "share_of_atoms": 0.5, "formation_energy_eV_per_atom": -0.439, "structure_is_from": "the Materials Project"}, {"formula": "LiAl", "space_group": "Fd-3m", "share_of_atoms": 0.25, "formation_energy_eV_per_atom": -0.193, "structure_is_from": "the Materials Project"}, {"formula": "Al", "share_of_atoms": 0.25}], "energy_above_that_mixture_meV_per_atom": 13}, "structure": {"cell": {"a": 4.023, "c": 8.091}, "sites": [["Li", "1a", 0, 0, 0], ["Hf", "1b", 0, 0, 0.5], ["Al", "1c", 0.5, 0.5, 0], ["Al", "1d", 0.5, 0.5, 0.5], ["Al", "4i", 0, 0.5, 0.242]], "relaxed_in": "r²SCAN", "before_relaxation": {"source": "a calculated one from the Alexandria database", "space_group": "P4/mmm", "cell": {"a": 4.043, "c": 8.164}, "sites": [["Li", "1a", 0, 0, 0], ["Hf", "1b", 0, 0, 0.5], ["Al", "1c", 0.5, 0.5, 0], ["Al", "1d", 0.5, 0.5, 0.5], ["Al", "4i", 0, 0.5, 0.2426]]}}, "notes_on_the_results": {"notes": ["The relaxed crystal is itself among the listed phases, one from Alexandria.", "No lower state came from starting with parallel or opposed spins."]}, "run_times": {"relaxation_and_ground_state": ["The learned potential PET-MAD, first guess at the structure, which DFT may not use (8 atoms): 7 s on 4 vCPUs (AMD EPYC).", "r²SCAN single point, 11 runs: from 4 s (8 atoms, 288 k-points, light settings) to 15 s (8 atoms, 648 k-points) on 4 vCPUs, summing to 1.7 min.", "r²SCAN relaxation (8 atoms, 294 k-points, 5 steps): 9 s on 4 vCPUs (Intel Xeon 6975P-C).", "r²SCAN single point with band energies (8 atoms, 384 k-points, bands at 160 k-points): 22 s on 4 vCPUs (AMD EPYC 7R43).", "r²SCAN single point with density of states (8 atoms, 144 k-points, 1,152-point k-mesh for the density of states): 11 s on 4 vCPUs (Intel Xeon 6975P-C).", "r²SCAN+SOC single point with density of states (8 atoms, 144 k-points, 1,152-point k-mesh for the density of states): 24 s on 4 vCPUs (Intel Xeon Platinum 8488C).", "Together these used 12 vCPU-minutes."]}}